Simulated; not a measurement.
{"film": "TiSi2", "face": "C54-TiSi₂(131)", "precursor": "TiI4", "co_reactants": ["SiH2Cl2"], "about": "A calculated cycle of thermal atomic layer deposition (ALD), in growth on one face of the film itself, so it says nothing of nucleation on another material. Its values are calculated, and use a measurement only where they say so. The precursor and the process may never have been tried, and volatility wasn't calculated. * marks an adsorbed species, (g) a gas and (s) a solid. Formulas show which atoms are joined, and no multiple bonds.", "caveat": "In rev-vdW-DF2's tests of this slab with Cl, CO and an adatom, a finer k-mesh than the energies' moved an energy of adsorption by up to 0.01 eV (0.8%), a wider cell (where the site was the same) by 0.008 eV (0.5%), and more held layers by 0.01 eV (0.7%), where the percentages are of those energies' mean size. By rev-vdW-DF2's static energies this ending would take up more Si even at the film's Si-poor limit, so a lone fragment here binds to a face that would probably be partly covered. The film is taken to be this form of the crystal, though it may grow in another, or be amorphous.", "series": ["Thermal ALD on C54-TiSi₂(131) with SiH2Cl2, in which the metal's precursor changes", "Thermal ALD on C54-TiSi₂(131) from TiI4, in which the co-reactant changes", "Thermal ALD from TiI4 and SiH2Cl2, in which the film or its face changes"], "conditions": "TiI4 at 10 Pa for 2 s, then SiH2Cl2 at 100 Pa for 10 s, each followed by 5 s in vacuum.", "method": {"slab": "The slab was cut from the crystal at rev-vdW-DF2's lattice (a = 4.805, b = 8.267, c = 8.541 Å), and is 7.5 Å thick, with its lowest 50% of atoms held and Si and Ti outermost. In rev-vdW-DF2 its surface energy is 10% above that of the lowest face that was tried, (111), at chemical potentials midway between those of the film's equilibria with its two neighbouring solids.", "dft": "Plane-wave PAW DFT in our DFT code. Each adsorbed fragment and each step was calculated alone on a slab about 11 to 14 Å wide. Learned potentials proposed poses and paths, and rev-vdW-DF2 gave the structures and the adsorbates' harmonic vibrations. r²SCAN+rVV10, optB88-vdW and RPBE are single points on those. optB88-vdW is close kin to rev-vdW-DF2, so their agreement shows little. RPBE has no dispersion, and can leave a molecule unbound on those structures, which acts as a false barrier to its landing, so its kinetics means little for bulky precursors.", "network": "The steps were listed by rule: the loss of each ligand, the scissions of small fragments, chosen transfers of H and of ligands, and the ways to volatile products. A step outside that list may be faster. A metal complex or silane that any of our cycles doses is taken only in the pose in which it lands, even where a step makes it on the face. Some have a form that is lower by 0.2 to about 2 eV, so such a step can be far too slow.", "rates": "Harmonic transition-state theory, on the adsorbates' own modes less a saddle's lowest, with those under 50 cm⁻¹ raised to that, and ideal gases with their full entropy. There's no tunnelling, and equivalent paths count once. Diffusion and a molecule's landing in its adsorbed state are assumed to have no barrier. An atom joins or leaves a solid, with no barrier, as a bare adatom. On a flat face a lone one usually lies well above the solid, so the last ligand may leave more easily at a real step or island. A metal atom can also do so with one of the face's O, as at a kink, and in a further run with one halogen. Either can give etching, which may or may not be real. Where DFT's layers of a compound film's own elements, or of Al or Zn, gather into islands, atoms also pass straight between those and the solids, which can speed etching as well as growth, though a step's values are a lone adatom's. Other atoms first have to leave theirs.", "simulation": "Our own mean-field rate equations, with 15 sites a nm² and nothing fitted to measurements, ran from the clean face for up to 100 cycles. Residues can go on building up for thousands, so even a growth that isn't marked as still changing may later fall, or stop. By-products never return, one with a metal, Si or B but no C or H leaves no faster than its vapour pressure in that functional allows (where it isn't also a reactant, and the calculated solids and 100 Pa of O2 can make it up; RPBE's is often many powers of ten above the others', and can give false etching), and the face keeps its structure. In a cycle, residues stay on top and block the face, and a solid that their chemical potentials favour is only noted. The precursor was also run by itself, on the steps that all its cycles on this face share, and once more with its metal's carbides, nitrides, oxides and phosphides free to grow and one atomic layer of the film within reach. Any carbon of its own can also become graphite, with no barrier, in a third such run, and in no other. In those three its own O, and its N except on a nitride, are crowded as its other fragments are. No other solid has a surface of its own, so the model can miss the growth of an oxide that ends a real window. The cycles ended sooner only where they repeated exactly, or were very slow to integrate. Any others are marked as still changing if their deposit varied by over 5% plus 0.005 atoms a nm² in the last 30, unless they swing. A swing's mean can depend on the time steps. The metal and each calculated compound of the film's two elements can grow, with no barrier to nucleation or to mixing, though a bare metal atom reaches a compound only through its pure solid, and one atomic layer of the earlier film can react in each cycle, or in the whole of a reactant's run by itself. Many windows rest on that depth. Si or B that nothing takes up stays adsorbed, so its dose limits itself by assumption. Bare foreign adatoms that are under 1e-20 a site name no solid, unless the face also holds islands of them, or bare carbon chains. A gas whose solids weren't calculated is assumed to have another halide's vapour pressure: TiI3 takes TiBr3's. In rev-vdW-DF2 at 300 °C, 37 pairs of one metal's like chlorides, bromides and iodides, of which at least one was under 100 Pa, differed by a mean 0.8 powers of ten (6% of the free energy of vaporisation), and Mo's and Rh's fluorides by up to 4.", "crowding": "A fragment's binding weakens as in DFT's layers of it, or of one with the same two or more atoms other than H, and steeply beyond the densest, which a small cell can make too sharp for a large ligand. Any other, and NH3, is raised by the layer's spreading pressure times its van der Waals footprint, and if it's volatile by at most its binding. Any attraction in DFT's layers is left out, unless single atoms gather into islands. A gas with a calculated vapour pressure counts as volatile above 1e-4 Pa, a sharp switch that can itself start or stop the growth. Only this cycle's own layers lend their curves, so another cycle on this face may crowd the same fragment differently. A molecule that may lie on top of the layer takes almost no room, so one that evaporates slowly can pile up past a layer. A metal complex's saddle is raised as its reactants are, and any other by the mean of its two sides. There are no hydrogen bonds between unlike species, so NH3 and H2O are hindered too much. In 5678 of our rev-vdW-DF2 calculations of a fragment or a saddle in a layer of another, made after this rule was chosen, the mean rise was 0.52 eV, and 0.80 eV by this rule, whose mean error was 0.50 eV (77% of the rises' mean size). 40% of those layers were of O, CO, Cl or F, and 75% on pure metals. A full layer can jam, since a step's products need their whole size in it, which can give a false lack of growth. Growth can be very sensitive to those sizes: making one residue 7% smaller cut one cycle's a hundredfold, and giving fragments that differ only in H their own sizes, in place of one, moved some onsets by over 200 K, in several functionals alike. The model also assumes that H crowds only H, that bare metal atoms crowd only each other, that a co-reactant's own O, N, halogen, Si, B, Al or Zn species crowd only each other (but for O beside a halide or oxide precursor), and that all the rest crowd each other. In DFT's layers those groups do crowd each other. The assumption stands in for a real layer's defects and for reactions on top of it, so the groups' amounts can add up to more than a real face holds. One further run has a single group."}, "checks_against_measurements": ["This model missed our pass mark against published processes (70% of each outcome right, and temperatures within 50 K, better than guessing their median and 75% in order). So did an earlier version, whose cases guided its changes. It ran at its own doses, on flat faces, and is fitted to no case, but wasn't built blind to any. Growth counted, self-limited or not, at any temperature that the paper tried, unless one foreign solid stayed favoured. The figures are rev-vdW-DF2's. Its new cases are too few for a pass. Of 6 processes that grew the metal, it grew it in 3, but all of those are just old cases with one more dose. In 6 that grew an oxide or a nitride, it grew no metal, but nothing else either. For 7 precursors, its temperatures of decomposition were a mean 219 K from the published ones (42% of the absolute temperature; +162 K with its sign), or 120 K (23%; +40 K) if their carbon can become graphite, against 85 K for guessing their median. Many of the published ones are only upper bounds, and one is disputed. On the old cases, which are no test of the changes, it grew the metal in 19 of the 24 that did (RPBE in 4, and rev-vdW-DF2 in 2 if every adsorbate crowds every other), and wrongly in 3 of the 11 that didn't. It was off by 78 K (16%; +58 K) in 18 lowest reported temperatures of growth, against 47 K for guessing, and by 267 K (50%; +255 K) in 8 of decomposition, or 126 K (24%; +37 K) with graphite, against 86 K. Temperatures outside 50 to 650 °C count as those ends, and without graphite 9 of the 15 precursors didn't decompose below 650 °C. Most of the processes that grew the metal burn the ligands of Ru, Rh or Ir, and none confirms the model's growth from a chloride, or of a silicide or an aluminide.", "The model also missed our pass mark on published processes for Co, Cu, Ni, Pt, W and four nitrides, with no silicide or aluminide among them. They were listed beforehand, but the model was then changed after runs on closely related cycles, and a few weren't calculated. In rev-vdW-DF2 it grew the metal in 13 of 15 that did (7 if every adsorbate crowds every other, and 4 in RPBE), though two of those were only a Cu precursor's own decomposition. The count stayed at 13 until more of nitrogen's steps were added, which made it 14, but that came after these results had been seen, so the gain is no test. It grew the metal in just 2 of 12 more that had been set aside as poorer tests. It grew a conducting nitride in 2 of 10 that did, and only from 450 °C. Of 28 that gave an oxide, another nitride or nothing, it wrongly grew the conductor in 11 (4 with that crowding), and nothing in 14. With O₂ or O₃ as the only co-reactant, all 12 processes of Co, Cu, Ni and W really gave oxides, but it gave the metal in 7. It was off by a mean 122 K (23% of the absolute temperature; +89 K with its sign) in 11 lowest reported temperatures of growth, most of all on the nitrides, against 79 K for guessing their median. In 11 temperatures of decomposition, many only bounds and none on Cu or Ni, it was off by 264 K (51%; +264 K), or 135 K (26%; +84 K) with graphite, against 66 K. Those figures count as 650 °C the 2 that didn't grow below that, and the 7 that didn't decompose (1 with graphite).", "Against the tabulated enthalpies of 26 whole reactions of 12 precursors (halides, carbonyls and RuO₄), for each molecule of precursor, the mean absolute error was 1.57 eV (47% of the mean size) in rev-vdW-DF2, 1.59 (47%) in r²SCAN+rVV10, 1.94 (57%) in optB88-vdW and 1.76 (52%) in RPBE. Every one was too far uphill in every method, so the methods' spread doesn't show this error. VASP repeated three of them in all but RPBE, and was a further 0.05 to 0.36 eV uphill (2% to 13% of the error). In rev-vdW-DF2, 93 differences between them of over 0.3 eV (5.1 on average) were 15% off, and 95% had the right sign. So rev-vdW-DF2 missed our pass mark (0.5 eV and 15%). For 3 that burn two precursors' ligands, the mean absolute error was 5.53 eV (8.9% of the mean size) in rev-vdW-DF2, 4.46 (7.1%) in r²SCAN+rVV10, 5.67 (9.1%) in optB88-vdW and 4.88 (7.8%) in RPBE. So rev-vdW-DF2 missed our pass mark (the same).", "Against 15 barriers of small molecules on Ru, Rh, Ir and NiAl, derived from measurements (three are those of functionals that match molecular beams, one of them RPBE), the mean absolute error was 0.41 eV (46% of the mean size) in rev-vdW-DF2, 0.50 (55%) in r²SCAN+rVV10, 0.35 (39%) in optB88-vdW and 0.16 (18%) in RPBE. On average rev-vdW-DF2 put the 7 from the gas 0.56 eV (77%) too low, the 5 splittings on the surface 0.29 eV (31%) too low and the 3 recombinations 0.28 eV (22%) too high. In rev-vdW-DF2, 29 differences between them of over 0.2 eV (0.87 on average) were 58% off, and 86% had the right sign. So rev-vdW-DF2 missed our pass mark (0.2 eV and 25%, with differences under 50% off and 85% right in sign). RPBE met it. Trends between faces are barely tested. No measured case had a halogen, a precursor or a large ligand, or was on Mo or a silicide.", "Against 9 binding energies of H, O and small molecules on Ru, Rh and Ir, derived from measurements, the mean absolute error was 0.33 eV (29% of the mean size) in rev-vdW-DF2, 0.49 (43%) in r²SCAN+rVV10, 0.33 (29%) in optB88-vdW and 0.29 (25%) in RPBE. In rev-vdW-DF2, all of them were too strong. RPBE's error is mostly that of NH₃ and two alkanes, which it binds too weakly or not at all. In rev-vdW-DF2, 7 differences between them of over 0.2 eV (0.61 on average) were 25% off, and 100% had the right sign. So rev-vdW-DF2 missed our pass mark (0.2 eV and 25%, with differences under 50% off and 85% right in sign). Trends between faces are barely tested. No measured case had a halogen, a precursor or a large ligand, or was on Mo or a compound."], "this_network": {"fragments": 48, "steps": {"with a saddle": 49, "with no saddle on their lowest proposed path": 11, "with an estimated top": 2, "dropped, since a fragment of theirs falls apart by itself": 4, "left out for want of a value": 2}, "layers": 8, "left_out": ["SiCl* + H* → HCl* + Si*", "SiI* + H* → HI* + Si*"]}, "how_steps_are_given": "Each functional's list is the reaction energy and the barrier (electronic, in eV), and log10 of the rate constant per second at 200, 300 and 400 °C. All are for the bare face, and count from reactants that lie apart, so crowding changes them. A rate is the constant times each reactant's coverage, and a landing's is for one site at its dose's pressure. The bonds and the prefactor are rev-vdW-DF2's, and the prefactor goes with the electronic barrier at 300 °C. The lists of fastest steps rank only scissions, chosen transfers and desorption, and not additions or most other reverse steps, which may be faster.", "cycle": {"simulation": "rev-vdW-DF2's at 375 °C", "outcome": "self-limited growth", "its last cycle's balance for each Ti atom, to two figures, without traces but with side reactions, which an endless supply of gas can make huge": "1.2 TiI4(g) + 43 SiH2Cl2(g) → TiSi2(s) + 0.23 TiI3(g) + 0.65 SiCl3I(g) + 0.47 SiI4(g) + 39 SiCl2(g) + 0.8 SiI2(g) + 40 H2(g) + 5.9 HCl(g)", "doubt": "For its gases to leave at 375 °C, the model's crowding has to weaken their binding: SiCl2's by at least 1.0 eV, SiI4's by at least 2.0 eV and TiI3's by at least 2.1 eV. On a real face they may stay, or react in another way.", "route": "One closed route along that cycle's net flows, for one unit of TiSi2. Others run beside it, so its net reaction needn't be the balance.", "net": {"reaction": "TiI4(g) + 4 SiH2Cl2(g) → TiSi2(s) + 2 SiI2(g) + 8 HCl(g)", "electronic energy, and free energy at 200, 300 and 400 °C with each gas at 1 bar, in eV": {"rev-vdW-DF2": [8.59, 5.26, 4.61, 3.96], "r²SCAN+rVV10": [9.75, 6.42, 5.77, 5.12], "optB88-vdW": [9.39, 6.05, 5.4, 4.75], "RPBE": [8.44, 5.11, 4.46, 3.81]}, "agreement": "The functionals agree on the sign at 300 °C, where they differ by up to 1.31 eV, or 26% of its mean size.", "by_other_methods": {"about": "Enthalpy at 298 K, partly from measurement. The gases and the solid's free atoms are in each method, in Gaussians, with rev-vdW-DF2's vibrations. The atoms condense by their elements' measured enthalpies of sublimation (CRC Handbook, 2000), and a compound forms from its elements in rev-vdW-DF2. It has no spin–orbit coupling, whose lowering of a heavy atom would put deposition further downhill. No rate or simulation uses it. Against the tabulated enthalpies of 12 reductions of gaseous halides and oxides by H₂, the mean absolute error was 0.46 eV (20% of the mean size) in ωB97M-V, 0.55 (23%) in ωB97M(2) and 0.35 (15%) in CCSD(T). So ωB97M-V missed our pass mark (0.5 eV and 15%). On the 26 reactions by which the slabs' methods were checked, the mean absolute error was 0.72 eV (21% of the mean size) in ωB97M-V, 0.85 (25%) in ωB97M(2) and 0.32 (9.4%) in CCSD(T). On the 3 that burn ligands, the mean absolute error was 1.68 eV (2.7% of the mean size) in ωB97M-V, 1.68 (2.7%) in ωB97M(2) and 0.32 (2.1%) in CCSD(T) (on the 1 that gave a value). No scored case had Rh or Ir.", "enthalpy_at_25_°C_eV": {"CCSD(T)": 8.36, "ωB97M-V": 7.77, "ωB97M(2)": 8.66}}}, "doses": [{"dose": "TiI4", "sum": "TiI4(g) + 4 Si* → TiSi2(s) + 2 SiI2(g)", "steps": [{"step": "TiI4(g) → TiI4*", "rev-vdW-DF2": [-4.06, 0.0, 3.5, 3.5, 3.5], "r²SCAN+rVV10": [-4.24, 0.0, 3.5, 3.5, 3.5], "optB88-vdW": [-3.95, 0.0, 3.5, 3.5, 3.5], "RPBE": [-1.98, 0.0, 3.5, 3.5, 3.5]}, {"step": "TiI4* → TiI3* + I*, with no saddle by assumption", "note": "Many starts of TiI4* fell apart as they relaxed on the learned potential PET-MAD, so the simulation lets it split and rejoin with no saddle, beside any path that has one. DFT didn't test that.", "reaction_energy_eV": {"rev-vdW-DF2": -0.58, "r²SCAN+rVV10": -0.61, "optB88-vdW": -0.66, "RPBE": -0.87}}, {"step": "TiI3* → TiI2* + I*", "rev-vdW-DF2": [-0.24, 0.16, 10.8, 11.1, 11.4], "r²SCAN+rVV10": [-0.24, 0.15, 10.9, 11.2, 11.4], "optB88-vdW": [-0.33, 0.14, 11.1, 11.3, 11.5], "RPBE": [-0.48, 0.1, 11.5, 11.7, 11.8], "bonds_at_the_saddle": "Ti–I 3.61 Å", "log10_prefactor": 12.6}, {"step": "TiI2* → TiI* + I*", "rev-vdW-DF2": [0.66, 0.76, 4.4, 5.8, 6.8], "r²SCAN+rVV10": [0.69, 0.82, 3.7, 5.2, 6.3], "optB88-vdW": [0.64, 0.77, 4.3, 5.8, 6.8], "RPBE": [0.63, 0.76, 4.4, 5.8, 6.8], "bonds_at_the_saddle": "Ti–I 4.04 Å", "log10_prefactor": 12.5}, {"step": "TiI* → Ti* + I*", "rev-vdW-DF2": [0.69, 0.69, 4.8, 6.1, 7.0], "r²SCAN+rVV10": [0.78, 0.78, 4.1, 5.5, 6.5], "optB88-vdW": [0.67, 0.68, 4.9, 6.2, 7.1], "RPBE": [0.69, 0.69, 4.8, 6.1, 7.0], "bonds_at_the_saddle": "Ti–I 3.93 Å", "log10_prefactor": 12.2}, {"step": "Si* + I* → SiI*", "times": "2", "note": "Its lowest proposed path had no saddle. Any further barrier is the height of a pose on that path over the lowest one.", "rev-vdW-DF2": [0.51, 0.51, 7.5, 8.6, 9.3], "r²SCAN+rVV10": [0.52, 0.52, 7.4, 8.5, 9.2], "optB88-vdW": [0.56, 0.56, 7.0, 8.1, 8.9], "RPBE": [0.53, 0.54, 7.3, 8.4, 9.1], "log10_prefactor": 13.1}, {"step": "SiI* + I* → SiI2*", "times": "2", "note": "In DFT further bonds parted beyond its top.", "rev-vdW-DF2": [1.29, 1.29, -0.7, 1.7, 3.5], "r²SCAN+rVV10": [1.4, 1.4, -1.9, 0.8, 2.7], "optB88-vdW": [1.26, 1.26, -0.4, 2.0, 3.8], "RPBE": [1.21, 1.21, 0.1, 2.4, 4.1], "bonds_at_the_saddle": "Si–I 2.84 Å", "log10_prefactor": 13.1}, {"step": "SiI2* → SiI2(g)", "times": "2", "rev-vdW-DF2": [3.09, 3.09, -14.7, -9.2, -5.3], "r²SCAN+rVV10": [3.36, 3.36, -17.6, -11.5, -7.3], "optB88-vdW": [3.09, 3.09, -14.7, -9.2, -5.3], "RPBE": [2.15, 2.15, -4.7, -0.9, 1.7], "log10_prefactor": 18.0}, {"step": "Ti* → Ti(s)", "reaction_energy_eV": {"rev-vdW-DF2": -0.28, "r²SCAN+rVV10": -0.21, "optB88-vdW": -0.27, "RPBE": -0.27}}, {"step": "1/2 Ti(s) + Si* → 1/2 TiSi2(s)", "times": "2", "reaction_energy_eV": {"rev-vdW-DF2": -0.21, "r²SCAN+rVV10": -0.22, "optB88-vdW": -0.13, "RPBE": -0.18}}]}, {"dose": "SiH2Cl2", "sum": "4 SiH2Cl2(g) → 8 HCl(g) + 4 Si*", "steps": [{"step": "SiH2Cl2(g) → SiH2Cl2*", "times": "4", "rev-vdW-DF2": [-1.65, 0.0, 4.9, 4.9, 4.8], "r²SCAN+rVV10": [-1.66, 0.0, 4.9, 4.9, 4.8], "optB88-vdW": [-1.58, 0.0, 4.9, 4.9, 4.8], "RPBE": [-0.65, 0.0, 4.9, 4.9, 4.8]}, {"step": "SiH2Cl2* → SiHCl2* + H*", "times": "4", "rev-vdW-DF2": [-0.55, 0.0, 12.5, 12.4, 12.4], "r²SCAN+rVV10": [-0.48, 0.0, 12.5, 12.5, 12.5], "optB88-vdW": [-0.56, 0.0, 12.4, 12.4, 12.4], "RPBE": [-0.4, 0.0, 12.5, 12.5, 12.4], "bonds_at_the_saddle": "Si–H 1.81 Å", "log10_prefactor": 12.4}, {"step": "SiHCl2* → SiHCl* + Cl*", "times": "4", "note": "Its lowest proposed path had no saddle. Any further barrier is the height of a pose on that path over the lowest one.", "rev-vdW-DF2": [-0.87, 0.0, 12.9, 12.7, 12.6], "r²SCAN+rVV10": [-1.06, 0.0, 13.0, 13.1, 13.1], "optB88-vdW": [-0.85, 0.0, 12.4, 12.4, 12.3], "RPBE": [-0.94, 0.0, 13.0, 13.1, 13.1], "log10_prefactor": 12.7}, {"step": "SiHCl* → SiCl* + H*", "times": "4", "note": "In DFT further bonds parted beyond its top.", "rev-vdW-DF2": [0.33, 0.37, 9.5, 10.2, 10.6], "r²SCAN+rVV10": [0.37, 0.49, 8.3, 9.2, 9.8], "optB88-vdW": [0.33, 0.38, 9.4, 10.1, 10.5], "RPBE": [0.2, 0.4, 9.2, 9.9, 10.4], "bonds_at_the_saddle": "Si–H 2.22 Å", "log10_prefactor": 13.4}, {"step": "SiCl* → Cl* + Si*", "times": "4", "rev-vdW-DF2": [-1.02, 0.01, 12.1, 12.1, 12.1], "r²SCAN+rVV10": [-0.97, 0.02, 12.0, 12.0, 12.0], "optB88-vdW": [-1.07, 0.01, 12.1, 12.1, 12.1], "RPBE": [-0.91, 0.02, 12.0, 12.0, 12.1], "bonds_at_the_saddle": "Si–Cl 2.11 Å", "log10_prefactor": 12.2}, {"step": "Cl* + H* → HCl(g)", "times": "8", "note": "No minimum was found for HCl*, whose pieces stand for it.", "rev-vdW-DF2": [2.25, 2.25, -8.7, -4.5, -1.7], "r²SCAN+rVV10": [2.33, 2.33, -9.5, -5.2, -2.3], "optB88-vdW": [2.33, 2.33, -9.5, -5.2, -2.2], "RPBE": [1.76, 1.76, -3.4, -0.2, 2.0], "log10_prefactor": 15.3}]}]}, "competing_reactions": {"fastest_steps_of_each_reactant_and_ligand": {"TiI4*": [{"step": "TiI4* → TiI3* + I*", "rev-vdW-DF2": [-0.58, 0.04, 12.2, 12.2, 12.3], "r²SCAN+rVV10": [-0.61, 0.05, 12.1, 12.2, 12.2], "optB88-vdW": [-0.66, 0.01, 12.5, 12.5, 12.5], "RPBE": [-0.87, 0.0, 12.6, 12.6, 12.6], "bonds_at_the_saddle": "Ti–I 3.20 Å", "log10_prefactor": 12.6}, {"step": "TiI4* + H* → TiI3* + HI*", "note": "Its lowest proposed path only rose, with no saddle, so the barrier is a lower bound for that path.", "rev-vdW-DF2": [0.93, 1.32, 0.3, 2.7, 4.4], "r²SCAN+rVV10": [0.97, 1.34, 0.1, 2.6, 4.3], "optB88-vdW": [0.89, 1.3, 0.5, 2.9, 4.5], "RPBE": [0.57, 1.15, 2.1, 4.2, 5.6], "log10_prefactor": 14.3}, {"step": "TiI4* + SiH3* → TiI3* + SiH3I*", "rev-vdW-DF2": [0.52, 1.29, -1.2, 1.3, 3.1], "r²SCAN+rVV10": [0.65, 1.56, -4.0, -1.0, 1.1], "optB88-vdW": [0.43, 1.19, 0.0, 2.3, 3.9], "RPBE": [0.3, 1.21, -0.3, 2.1, 3.7], "bonds_at_the_saddle": "Ti–I 3.04 Å, I–Si 3.00 Å", "log10_prefactor": 12.7}, {"step": "TiI4* → TiI4(g)", "rev-vdW-DF2": [4.06, 4.06, -24.5, -17.2, -12.1], "r²SCAN+rVV10": [4.24, 4.24, -26.5, -18.8, -13.4], "optB88-vdW": [3.95, 3.95, -23.3, -16.2, -11.2], "RPBE": [1.98, 1.98, -2.4, 1.1, 3.5], "log10_prefactor": 18.5}], "SiH2Cl2*": [{"step": "SiH2Cl2* → SiHCl2* + H*", "values": "as above"}, {"step": "SiH2Cl2* → SiH2Cl* + Cl*", "rev-vdW-DF2": [-1.15, 0.36, 8.8, 9.5, 10.0], "r²SCAN+rVV10": [-1.28, 0.44, 7.9, 8.8, 9.4], "optB88-vdW": [-1.16, 0.31, 9.3, 9.9, 10.3], "RPBE": [-1.25, 0.31, 9.3, 9.9, 10.3], "bonds_at_the_saddle": "Si–Cl 3.73 Å", "log10_prefactor": 12.6}, {"step": "SiH2Cl2* → SiH2Cl2(g)", "rev-vdW-DF2": [1.65, 1.65, -0.8, 2.1, 4.2], "r²SCAN+rVV10": [1.66, 1.66, -1.0, 2.0, 4.1], "optB88-vdW": [1.58, 1.58, -0.2, 2.7, 4.7], "RPBE": [0.65, 0.65, 9.7, 10.9, 11.6], "log10_prefactor": 16.6}]}, "the_precursor_alone": {"about": "One dose and purge of the precursor on the clean face at 400 °C, in rev-vdW-DF2's simulation.", "gases_given_off_less_taken_up_per_nm2": {"TiI4(g)": -3.5, "TiI3(g)": 1.2}, "left_on_each_nm2": {"SiI*": 4.1, "I*": 2.2, "TiI2*": 0.92, "TiI3*": 0.67, "Si*": 0.29}, "doubt": "For its gases to leave at 400 °C, the model's crowding has to weaken their binding: TiI3's by at least 2.0 eV. On a real face they may stay, or react in another way.", "one_of_its_routes": "TiI4(g) → TiI3(g) + I*", "steps": [{"step": "TiI4(g) → TiI4*", "values": "as above"}, {"step": "TiI4* → TiI3* + I*, with no saddle by assumption", "values": "as above"}, {"step": "TiI3* → TiI3(g)", "rev-vdW-DF2": [4.66, 4.66, -30.2, -21.8, -15.9], "r²SCAN+rVV10": [4.65, 4.65, -30.1, -21.7, -15.8], "optB88-vdW": [4.57, 4.57, -29.2, -21.0, -15.2], "RPBE": [2.96, 2.96, -12.1, -6.8, -3.1], "log10_prefactor": 19.2}]}, "by_thermodynamics": {"about": "Each reactant's most favourable overall reaction by itself or with the film, whatever its rate, among the calculated solids and this network's gases, by rev-vdW-DF2's free energy at 300 °C.", "TiI4": "none", "SiH2Cl2": {"reaction": "1/2 TiSi2(s) + SiH2Cl2(g) → 2 Si(s) + 1/2 TiCl4(g) + H2(g)", "electronic energy, and free energy at 200, 300 and 400 °C with each gas at 1 bar, in eV": {"rev-vdW-DF2": [-0.24, -0.46, -0.5, -0.54], "r²SCAN+rVV10": [-0.2, -0.42, -0.46, -0.5], "optB88-vdW": [-0.43, -0.65, -0.69, -0.73], "RPBE": [-0.13, -0.35, -0.39, -0.43]}, "agreement": "The functionals agree on the sign at 300 °C, where they differ by up to 0.30 eV, or 59% of its mean size."}}, "decomposition_in_the_gas": {"method": "Single points in Gaussian bases in our DFT code, on PBE0-D3(BJ) structures, for the single steps that a search with the learned potential OrbMol-v2 found likeliest. Saddles have transition-state theory's rates, and bonds that break without one a ceiling, from rejoining at every collision. The rates are for 10 Pa of the vapour in 100 Pa of N2, and are forward ones alone, so less is lost where the products rejoin. Surfaces, chains and routes of several steps aren't counted, and can be far faster. Against 5 measured rates of silanes' and aluminium alkyls' eliminations at high pressure, the rates were off by a mean factor of 18.1 in ωB97M-V, 19.8 in PBE0-D3(BJ) and 86.0 in r²SCAN-D4. As free-energy barriers, in ωB97M-V, 8 differences between them of over 0.2 eV (0.68 on average) were 29% off, and 100% had the right sign. So ωB97M-V missed our pass mark (tenfold, with differences under 50% off and 85% right in sign). No transition metal's rate was checked, nor the slowing at low pressure. These rates aren't in the simulation.", "TiI4": {"fastest_at_400_°C": "TiI4 → TiI3 + I", "doubts": ["Some of these results are doubtful; see the notes after them."], "log10 of a ceiling on the calculated channels' forward rate per second at 200, 300 and 400 °C": {"ωB97M-V": [-5.8, -2.7, -0.6], "PBE0-D3(BJ)": [-9.5, -5.7, -3.1], "r²SCAN-D4": [-12.3, -7.9, -4.9], "ωB97M(2)": [-12.8, -8.3, -5.2], "CCSD(T)": [-11.4, -7.2, -4.3]}, "notes_on_the_results": {"doubts": ["ωB97M-V's energy of TiI4 → TiI3 + I is 59 kJ/mol below CCSD(T)'s 280 (both electronic), so the main value is unsure."]}}, "SiH2Cl2": {"fastest_at_400_°C": "SiH2Cl2 → SiHCl + HCl", "log10 of the calculated channels' forward rate per second at 200, 300 and 400 °C": {"ωB97M-V": [-18.9, -13.3, -9.4], "PBE0-D3(BJ)": [-17.4, -12.1, -8.4], "r²SCAN-D4": [-18.2, -12.7, -8.9], "ωB97M(2)": [-19.7, -14.0, -10.0], "CCSD(T)": [-19.3, -13.6, -9.7]}}}}, "simulated_growth": {"about": "Simulated every 25 °C. Growth is the metal's atoms a nm² in the last cycle, and counts from 0.15. It's unlimited, as in chemical vapour deposition, if it's over 30 or if a dose of the precursor by itself still deposits over a quarter as much after 200 to 1,900 s of it, on the shared steps, which lack any traps or routes that this cycle's add. That deposit may then still be changing, by tenfold or more. What one reactant deposits otherwise is named at about that share, and etching is a net loss of the metal. Such rates assume an endless supply of gas. Self-limited growth needn't be saturated, since the cycle may clear the residues that stop a reactant by itself. A window is where growth is self-limited, the metal's share of the deposit is within 9 at.% of the film's, the precursor doesn't go on depositing with its residues, and no foreign solid is named. One is named only if it's favoured at the end of every dose (in unlimited growth, of the precursor's), among the elements and the incomplete set of compounds, nearly all binary, that were calculated. The face also has to hold over one atom a nm² of each of its foreign elements, even if only in whole ligands, so a solid may be favoured within a window too. Of several, the one that gains most for each of its atoms is named, though another may be more stable. All four functionals put every checked deposition from a halide, a carbonyl or RuO4 too far uphill, by about half of its enthalpy's mean size, so a lack of growth, or etching, may be false even where they agree.", "doubt": "TiI3 (which is assumed to be as volatile as TiBr3) leaves as fast as its vapour pressure in the model allows at 200 °C in r²SCAN+rVV10. That rate is an upper bound, and the pressure can be several powers of ten off, so any etching, onset or end of growth there is unsure. Up to 400 °C the film is etched as TiI3 (which is assumed to be as volatile as TiBr3) in only some functionals (375 to 400 °C in RPBE), so that may be their error. Near or below the simulated amounts of Si*, DFT's layers rebuild the face or react, so their saturation is unsure, and a real face may go on reacting. Whether rev-vdW-DF2 has a window rests on which adsorbates are assumed to crowd each other.", "rev-vdW-DF2": {"°C": [100, 150, 200, 250, 300, 350, 400], "Ti in a cycle": [0, 0.0094, 0, 0, 0.12, 2.1, 2.4], "Si in a cycle": [0, 0.019, 0, 0.0056, 0.23, 4.2, 4.7], "Ti from the precursor alone": [0, 0, 0, 0, 0.0053, -0.0093, -0.044], "still_changing_in_the_last_cycle": "175 °C", "at_300_°C_where_the_cycles_give_no_growth": {"left_on_each_nm2": {"Si*": 14, "TiI3*": 1.2, "TiI2*": 1.1, "I*": 0.79}, "most_limiting_step": "TiI* → Ti* + I*, in the dose and purge of SiH2Cl2. Its barrier on the bare face is 0.69 eV. Made ten times faster both ways, it raises the growth a few cycles later from 0.12 to 1.4, the most of 19 tried that pile up no residue. Over the last 20 of 200 more cycles the mean growth is 1.4 with that haste, and 0.12 without. It makes a bare adatom, which real growth may not need."}}, "r²SCAN+rVV10": {"°C": [100, 150, 200, 250, 300, 350, 400], "Ti in a cycle": [0, 0, 0, 0, 0, 1.3, 1.5], "Si in a cycle": [0, 0, 0, 0, 0.0058, 2.6, 3.1], "Ti from the precursor alone": [0, 0, 0, 0, -0.027, "etches all within reach", "etches all within reach"], "at_325_°C_where_the_cycles_give_no_growth": {"left_on_each_nm2": {"Si*": 14, "TiI3*": 1.4, "TiI2*": 0.82, "I*": 0.76}, "most_limiting_step": "TiI3* → TiI3(g), in the dose and purge of TiI4. Its barrier on the bare face is 4.65 eV. Made ten times faster both ways, it raises the growth a few cycles later from 0.032 to 1.2, the most of 20 tried that pile up no residue. Over the last 20 of 200 more cycles the mean growth is 1.2 with that haste, and 0.032 without."}}, "optB88-vdW": {"°C": [100, 150, 200, 250, 300, 350, 400], "Ti in a cycle": [0, 0, 0, 0, 0.19, 2.0, 2.3], "Si in a cycle": [0, 0, 0, 0.0058, 0.38, 4.1, 4.7], "Ti from the precursor alone": [0, 0, 0, 0, 0, -0.029, "etches all within reach"], "at_275_°C_where_the_cycles_give_no_growth": {"left_on_each_nm2": {"Si*": 14, "TiI2*": 1.6, "TiI3*": 0.85, "I*": 0.58}, "most_limiting_step": "TiI* → Ti* + I*, in the dose and purge of SiH2Cl2. Its barrier on the bare face is 0.68 eV. Made ten times faster both ways, it raises the growth a few cycles later from 0.02 to 1.6, the most of 18 tried that pile up no residue. Over the last 20 of 200 more cycles the mean growth is 1.6 with that haste, and 0.02 without. It makes a bare adatom, which real growth may not need."}}, "RPBE": {"outcomes": {"50 to 225 °C": "no growth of TiSi2", "375 to 400 °C": "etching", "425 to 650 °C": "etching; a dose converts or removes nearly all of the main solid within reach, so the amounts may depend on that assumed depth"}, "°C": [100, 150, 200, 250, 300, 350, 400], "Ti in a cycle": [0, 0, 0, 0.16, 1.2, 0.48, -3.7], "Si in a cycle": [0, 0, 0, 0.32, 2.5, 0.97, -7.5], "Ti from the precursor alone": [0, 0, 0, -0.067, "etches all within reach", "etches all within reach", "etches all within reach"], "at_225_°C_where_the_cycles_give_no_growth": {"left_on_each_nm2": {"Si*": 14, "TiI2*": 2.8, "I*": 0.19}, "most_limiting_step": "TiI* → Ti* + I*, in the dose and purge of SiH2Cl2. Its barrier on the bare face is 0.69 eV. Made ten times faster both ways, it raises the growth a few cycles later from 0.018 to 0.092, the most of 14 tried that pile up no residue. Over the last 20 of 200 more cycles the mean growth is 0.092 with that haste, and 0.018 without. It makes a bare adatom, which real growth may not need."}}, "rev-vdW-DF2, if every adsorbate crowds every other": {"50 to 400 °C": "no growth of TiSi2", "425 to 525 °C": "self-limited growth", "550 to 650 °C": "no growth of TiSi2"}}, "one_simulated_cycle": {"about": "Cycle 4 of rev-vdW-DF2's simulation at 375 °C, on each nm². Only the largest amounts are given.", "doses": [{"dose": "TiI4", "gases_given_off_less_taken_up": {"TiI4(g)": -2.8, "SiI2(g)": 1.8, "SiI4(g)": 1.0, "TiI3(g)": 0.51}, "left_after_its_purge": {"Si*": 5.6, "I*": 5.3, "SiI*": 1.9, "TiI2*": 0.077}, "change_in_solids": {"TiSi2(s)": 1.9, "TiSi(s)": 0.22}}, {"dose": "SiH2Cl2", "gases_given_off_less_taken_up": {"SiH2Cl2(g)": -97, "H2(g)": 90, "SiCl2(g)": 88, "HCl(g)": 13, "SiCl3I(g)": 1.5, "SiCl2I2(g)": 0.088, "TiI4(g)": 0.057}, "left_after_its_purge": {"Si*": 14, "I*": 5.4}, "change_in_solids": {"TiSi2(s)": 0.34, "TiSi(s)": -0.22}}]}, "simulated_window_up_to_400_°C": {"rev-vdW-DF2": "325 to 400 °C", "r²SCAN+rVV10": "350 to 400 °C", "optB88-vdW": "300 to 400 °C", "RPBE": "250 to 350 °C", "agreement": "All have one, and share 350 °C.", "rev-vdW-DF2, if every adsorbate crowds every other": "none", "rev-vdW-DF2, if the steps whose tops weren't found have no barrier": "325 to 400 °C", "rev-vdW-DF2, if a metal atom can join or leave the film with one halogen, as at a kink": "150 to 400 °C"}}